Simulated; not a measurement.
{"formula": "Sc7Te", "space_group": "Cmcm", "property": "relaxed structure and formation energy", "method": {"name": "r²SCAN", "program": "dft", "known_error": "On alloys and other crystals with few anions or none in our tests, it missed measured formation enthalpies by 0.05 eV per atom and volumes by 1.5% on average. Its competing phases and elements may have used any of our builds. Put on one zero, their energies agreed within 0.13 meV per atom in nine of ten, but about one magnetic run in fifty ended in another state."}, "notes": ["A learned potential took the relaxation's first steps, and DFT finished it. No distortion of lower symmetry was looked for, except any that an order of spins or orbitals brings, so the crystal may be unstable against one.", "The values with spin–orbit coupling rest on a further run, with no atom moved and the spins started along c. All the others leave it out.", "The hull is built from a list of measured and predicted phases of these elements, in the same method. Most of those were relaxed by a learned potential and then loosely by DFT, which in a few left the potential's cell as it was.", "In our tests the cohesive energies of 22 transition metals missed by 0.4 eV per atom on average, and a compound carries its elements' errors in proportion.", "The states at the Fermi level are averaged over about 0.1 eV.", "A label such as Sc1 counts that element's sites, in the structure's order.", "The formation energy is relative to hcp Sc (ferromagnetic in r²SCAN, unlike the real metal; the moments lower that metal by about 40 meV per Sc atom) and trigonal Te.", "Our list of phases has no other structure of this formula, so none was compared."], "caution": "Some of these results are doubtful; see the notes after them.", "structure": {"cell": {"a": 3.613, "b": 11.558, "c": 18.695}, "sites": [["Sc", "4c", 0, 0.0636, 0.25], ["Sc", "8f", 0, 0.1436, 0.0137], ["Sc", "8f", 0, 0.2539, 0.6447], ["Sc", "8f", 0, 0.4812, 0.1076], ["Te", "4c", 0, 0.3526, 0.25]], "relaxed_in": "r²SCAN", "before_relaxation": {"source": "a guess, made by putting other elements into another crystal's structure, and relaxing or resizing it with learned potentials", "space_group": "Cmcm", "cell": {"a": 3.549, "b": 11.597, "c": 18.96}, "sites": [["Sc", "4c", 0, 0.0644, 0.25], ["Sc", "8f", 0, 0.1388, 0.0109], ["Sc", "8f", 0, 0.2543, 0.6436], ["Sc", "8f", 0, 0.4818, 0.1121], ["Te", "4c", 0, 0.3526, 0.25]]}}, "values": {"formation_energy_eV_per_atom": -0.326, "energy_above_hull_meV_per_atom": 22, "cohesive_energy_eV_per_atom": 4.13, "band_gap_eV": 0.0, "states_at_fermi_level_per_eV_per_atom": 0.97, "unenhanced_sommerfeld_coefficient_mJ_per_K2_per_mol_of_atoms": 2.28, "density_g_per_cm3": 3.76, "volume_Å3_per_atom": 24.39, "magnetic_order": "antiferromagnetic", "kind_of_order_is_decided_in_this_method": false, "net_moment_μB_per_formula_unit": 0.0, "formation_energy_with_spin_orbit_eV_per_atom": -0.324, "band_gap_with_spin_orbit_eV": 0.0, "states_at_fermi_level_with_spin_orbit_per_eV_per_atom": 0.97, "dimensions_of_bonding": 3, "is_polar": false, "nearest_neighbours_Å": {"Sc–Te": 2.94, "Sc–Sc": 3.09}, "neighbours": {"Sc1": "3 Te (2 at 3.04 and 1 at 3.34 Å) and 10 Sc (4 at 3.36, 4 at 3.40 and 2 at 3.61 Å)", "Sc2": "12 Sc at 3.09 to 3.61 Å [anticuboctahedron]", "Sc3": "2 Te at 2.94 Å and 10 Sc at 3.14 to 3.61 Å", "Sc4": "1 Te at 3.05 Å and 11 Sc at 3.14 to 3.61 Å", "Te": "9 Sc at 2.94 to 3.34 Å"}, "lowest_mixture_of_other_formulas": [{"formula": "Sc", "share_of_atoms": 0.542}, {"formula": "Sc8Te3", "space_group": "C2/m", "share_of_atoms": 0.458, "formation_energy_eV_per_atom": -0.761, "structure_is_from": "the Materials Project"}], "energy_above_that_mixture_meV_per_atom": 22}, "notes_on_the_results": {"notes": ["Through its 3 Te, Sc1 shares edges with 2 Sc, and corners with 20 Sc (Sc–Te–Sc 65 to 143°). Through its 2 Te, Sc3 shares edges with 2 Sc, and corners with 12 Sc (Sc–Te–Sc 65 to 142°). Through its 1 Te, Sc4 shares corners with 8 Sc (Sc–Te–Sc 67 to 142°).", "The relaxed crystal is itself among the listed phases, one built by analogy with a form of Lu₇Te.", "The magnetic order is undecided, since the lowest states are too close to rank with confidence. DFT often gives a metal weak moments that the real one lacks, so this one's may not be real."]}, "run_times": {"relaxation_and_ground_state": ["The learned potential PET-MAD, first guess at the structure, which DFT may not use (16 atoms): 12 s on 4 vCPUs (AMD EPYC).", "r²SCAN single point (16 atoms, 40 k-points, spin-polarised): 69 s on 4 vCPUs (AMD EPYC).", "r²SCAN single point, 17 runs: from 11 s (16 atoms, 225 k-points, light settings) to 7.8 min (64 atoms, 48 k-points, spin-polarised, light settings) on 16 vCPUs, summing to 38 min.", "r²SCAN relaxation, 2 runs (spin-polarised): 75 s (32 atoms, 60 k-points, 5 steps) and 2.0 min (16 atoms, 96 k-points, 7 steps) on 16 vCPUs.", "r²SCAN single point with band energies (32 atoms, 160 k-points, bands at 90 k-points, spin-polarised): 6.0 min on 16 vCPUs (Intel Xeon).", "r²SCAN single point with density of states (32 atoms, 24 k-points, 192-point k-mesh for the density of states, spin-polarised): 65 s on 16 vCPUs (AMD EPYC).", "r²SCAN+SOC single point with density of states (32 atoms, 24 k-points, 192-point k-mesh for the density of states): 40 min on 16 vCPUs (AMD EPYC).", "Together these used 24 vCPU-hours."]}}